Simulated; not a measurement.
{"material": "amorphous Zr₇₄Ta₂₁La₅ oxide", "family": "amorphous high-κ oxides", "design": {"base": "Zr", "second": "Ta", "second_percent": 21, "third": "La", "third_percent": 5, "fourth": null, "fourth_percent": 0, "nitrogen": 0}, "nominal_atomic_percent": {"La": 1.62, "O": 67.53, "Ta": 6.82, "Zr": 24.03}, "method": "One cell of this glass, which learned potentials quenched from the melt and DFT then relaxed. One cell's values scatter about the glass's. Springs kept the hot anions from pairing. So fast a quench leaves more disorder than a real glass has, and the composition may really crystallise or unmix. VASP then calculated the cells in r²SCAN+rVV10 at one k-point, without spin. A cell counts as relaxed if no force is over 0.15 eV/Å. A learned potential proposes how the ions follow a strain or a field, and directions in which it slides are pinned. That can leave one cell's modulus a fifth too high. The moduli are Voigt's averages, an upper bound. Neighbours are counted within 1.32 times the cation's usual distance to its three nearest anions, and their means are over the cations. The mean bond length averages each kind of bond's median. The formation energy is from the elements' crystals and molecules, whose runs had their own cutoff and k-meshes, with no correction. The electrons' responses are plain r²SCAN's. The spectrum is of independent electrons on a finer mesh, with the empty bands raised by HSE06's shift. Tauc's line is fitted where α is 30,000 to 200,000 per cm, and no gap is given where it ends well below the cells' lowest transitions. The index is at 633 nm, from ε∞ in a finite field, with that spectrum's dispersion.", "check_against_measurements": {"summary": "Against measurements on dense films and bulk glasses of oxides and oxynitrides, this method's mean error, and its root-mean-square error in a change, were: density 1% low and 5% (45 cases); Young's modulus 18% low and 21% (29 cases); index 1% high and 3% (34 cases); dielectric constant κ 3% low and 37% (76 cases); Tauc gap 13% low and 23% (31 cases, and 1 with no value). Over amorphous materials of all sorts, they were 1% high and 2% for 50 bond lengths, and 1% high and 13% for 53 coordination numbers. No formation energy or thermal conductivity was compared.", "properties": {"density": {"bar": "met", "least_change_taken_as_resolved": "12%"}, "Young's modulus": {"bar": "missed, with an error in a change of 21% (23% among films), against a bar of 11% and 64% for predicting no change", "least_change_taken_as_resolved": "26%"}, "refractive index": {"bar": "missed, with an error in a change of 4.1% among films, against a bar of 3.5% and 19% for predicting no change", "least_change_taken_as_resolved": "7%"}, "dielectric constant κ": {"bar": "missed, with an error in a change of 37% (45% among films), against a bar of 15% and 90% for predicting no change", "least_change_taken_as_resolved": "57%"}, "Tauc gap": {"bar": "missed, with an error in a change of 23%, against a bar of 9% and 39% for predicting no change", "least_change_taken_as_resolved": "26%"}, "mean bond length": {"bar": "missed, with an error in a change of 2.7% among films, against a bar of 2% and 22% for predicting no change", "least_change_taken_as_resolved": "4%"}, "mean coordination number": {"bar": "missed, with an error in a change of 13% (15% among films), against a bar of 10% and 69% for predicting no change", "least_change_taken_as_resolved": "17%"}}}, "known_limit": "In the comparison with measurements, five of nine films with much La or Zr had a calculated κ of 1.6 to 1.8 times the measured one, though two of LaLuO₃ had a third too little. So a rise in κ that comes from adding either may not be real.", "atoms_in_the_cell": {"La": 1, "O": 67, "Ta": 7, "Zr": 24}, "density_g_per_cm3": 6.349, "youngs_modulus_gpa": 128.122, "mean_coordination": 6.594, "mean_bond_length_angstrom": 2.128, "formation_energy_ev_per_atom": -3.54, "bulk_modulus_gpa": 119.213, "shear_modulus_gpa": 48.499, "failures": [], "structure_from_the_learned_potential": {"cubic_cell_side_angstrom": 10.697, "positions_angstrom": {"La": [[3.577, 0.632, 9.908]], "O": [[7.096, 9.454, 1.134], [0.559, 6.318, 1.137], [4.225, 3.017, 3.755], [6.347, 4.377, 0.32], [4.766, 2.876, 9.729], [4.624, 0.548, 7.623], [5.957, 6.918, 1.139], [9.423, 5.89, 6.768], [4.086, 0.606, 5.155], [5.339, 2.071, 1.508], [6.379, 2.125, 4.76], [3.976, 10.468, 2.221], [1.917, 7.268, 3.3], [10.269, 1.023, 1.783], [2.795, 5.153, 1.836], [6.874, 10.692, 6.27], [9.305, 8.572, 4.752], [1.344, 9.665, 3.495], [6.586, 10.352, 3.345], [9.747, 9.275, 1.519], [10.298, 6.332, 4.041], [4.517, 3.122, 6.462], [1.026, 2.15, 5.922], [7.323, 5.913, 8.469], [7.988, 7.605, 10.128], [9.085, 0.622, 4.236], [8.515, 0.296, 10.431], [2.805, 2.446, 0.726], [4.236, 8.06, 3.009], [10.34, 3.685, 8.006], [9.968, 6.034, 9.202], [0.131, 1.996, 10.061], [6.523, 7.273, 4.401], [1.927, 1.947, 3.448], [5.634, 8.347, 9.382], [4.555, 5.594, 5.2], [2.139, 4.774, 4.293], [2.267, 4.383, 6.892], [5.31, 4.966, 2.722], [10.393, 3.44, 3.829], [1.79, 9.594, 6.129], [4.562, 8.409, 6.076], [7.742, 4.792, 3.725], [1.303, 7.071, 6.322], [4.758, 5.767, 8.02], [9.829, 0.752, 6.795], [8.408, 3.403, 9.626], [3.145, 9.428, 8.312], [10.477, 8.526, 9.83], [7.777, 1.992, 1.595], [9.025, 5.216, 0.893], [7.617, 7.693, 6.63], [0.886, 10.61, 8.842], [1.6, 4.588, 9.511], [8.721, 3.107, 5.936], [8.16, 7.227, 2.431], [6.956, 5.108, 6.087], [8.105, 9.372, 8.352], [2.661, 8.191, 0.621], [0.513, 3.614, 1.397], [6.857, 2.545, 7.819], [2.541, 2.129, 8.332], [10.061, 8.493, 7.204], [1.848, 6.951, 8.808], [5.988, 0.469, 9.908], [1.743, 10.688, 0.938], [4.02, 5.346, 10.313]], "Ta": [[7.023, 9.595, 9.923], [5.863, 1.56, 6.601], [2.641, 9.14, 2.27], [9.957, 2.108, 5.045], [3.632, 9.921, 6.509], [8.794, 7.383, 8.274], [1.295, 1.846, 1.76]], "Zr": [[0.786, 5.541, 7.583], [6.896, 2.299, 10.522], [5.949, 4.115, 4.566], [2.763, 3.071, 5.224], [0.69, 5.043, 2.915], [2.231, 6.314, 0.01], [3.569, 3.989, 8.488], [7.298, 5.4, 1.867], [0.6, 1.775, 8.032], [6.276, 8.354, 2.693], [10.268, 4.044, 10.278], [8.27, 4.143, 7.634], [5.079, 1.09, 3.316], [5.698, 6.744, 6.526], [9.57, 7.416, 0.761], [8.413, 6.544, 4.863], [8.669, 9.888, 6.247], [4.338, 3.782, 1.109], [3.629, 6.115, 3.494], [8.405, 0.228, 2.216], [5.836, 6.378, 9.845], [1.23, 8.714, 8.074], [10.484, 10.512, 10.628], [0.644, 8.131, 4.732]]}}, "structure_relaxed_by_dft": {"cubic_cell_side_angstrom": 10.687, "positions_angstrom": {"La": [[3.559, 0.631, 9.899]], "O": [[7.082, 9.456, 1.135], [0.552, 6.303, 1.124], [4.223, 3.021, 3.747], [6.339, 4.389, 0.307], [4.762, 2.863, 9.732], [4.604, 0.547, 7.618], [5.929, 6.928, 1.138], [9.419, 5.89, 6.757], [4.08, 0.617, 5.15], [5.351, 2.081, 1.513], [6.37, 2.124, 4.767], [4.001, 10.439, 2.198], [1.904, 7.25, 3.281], [10.255, 1.02, 1.793], [2.79, 5.15, 1.834], [6.867, 10.686, 6.288], [9.296, 8.565, 4.728], [1.361, 9.661, 3.502], [6.581, 10.346, 3.359], [9.736, 9.268, 1.517], [10.285, 6.331, 4.024], [4.508, 3.111, 6.479], [1.023, 2.157, 5.929], [7.309, 5.933, 8.44], [7.976, 7.602, 10.12], [9.067, 0.616, 4.241], [8.518, 0.275, 10.381], [2.801, 2.446, 0.746], [4.22, 8.05, 3.02], [10.333, 3.683, 8.002], [9.946, 6.034, 9.188], [0.133, 1.992, 10.071], [6.502, 7.247, 4.391], [1.927, 1.933, 3.466], [5.638, 8.337, 9.349], [4.56, 5.58, 5.203], [2.146, 4.773, 4.291], [2.267, 4.375, 6.887], [5.312, 4.96, 2.72], [10.388, 3.441, 3.845], [1.78, 9.591, 6.126], [4.562, 8.401, 6.049], [7.75, 4.78, 3.714], [1.324, 7.048, 6.297], [4.767, 5.737, 8.007], [9.823, 0.75, 6.79], [8.406, 3.412, 9.62], [3.147, 9.389, 8.299], [10.461, 8.514, 9.812], [7.78, 1.971, 1.561], [9.01, 5.215, 0.896], [7.618, 7.701, 6.604], [0.914, 10.605, 8.852], [1.59, 4.575, 9.515], [8.696, 3.098, 5.939], [8.138, 7.23, 2.426], [6.962, 5.108, 6.079], [8.111, 9.351, 8.333], [2.647, 8.181, 0.605], [0.5, 3.608, 1.411], [6.844, 2.549, 7.84], [2.534, 2.127, 8.336], [10.067, 8.475, 7.174], [1.84, 6.935, 8.788], [5.971, 0.466, 9.892], [1.74, 10.673, 0.955], [4.01, 5.333, 10.295]], "Ta": [[7.031, 9.594, 9.913], [5.852, 1.567, 6.606], [2.644, 9.12, 2.261], [9.945, 2.101, 5.054], [3.626, 9.91, 6.5], [8.785, 7.38, 8.258], [1.287, 1.843, 1.774]], "Zr": [[0.788, 5.538, 7.562], [6.866, 2.316, 10.484], [5.964, 4.113, 4.562], [2.761, 3.069, 5.223], [0.693, 5.048, 2.915], [2.225, 6.294, 0.002], [3.574, 3.984, 8.476], [7.285, 5.409, 1.866], [0.594, 1.772, 8.029], [6.259, 8.361, 2.705], [10.26, 4.046, 10.279], [8.267, 4.15, 7.631], [5.066, 1.091, 3.306], [5.698, 6.744, 6.523], [9.556, 7.407, 0.759], [8.406, 6.536, 4.849], [8.657, 9.872, 6.228], [4.329, 3.778, 1.121], [3.631, 6.1, 3.498], [8.402, 0.228, 2.227], [5.823, 6.377, 9.84], [1.228, 8.71, 8.078], [10.48, 10.507, 10.624], [0.645, 8.128, 4.725]]}}, "run_times": ["melt and quench on the learned potential PET-MAD-S 1.6 (with VASP's single points, to correct its pressure), 6 runs (98 to 101 atoms): 7,234 to 8,376 s each on 4 vCPUs (AMD EPYC).", "r²SCAN+rVV10 relaxation in VASP, 6 runs (98 to 101 atoms): 321 to 787 s each on 16 vCPUs (AMD EPYC, Intel Xeon).", "r²SCAN response to a field in VASP, 4 runs (98 to 101 atoms): 1,695 to 3,286 s each on 16 vCPUs (AMD EPYC, Intel Xeon).", "r²SCAN+rVV10 force constants in VASP, 4 runs (98 to 101 atoms): 345 to 959 s each on 16 vCPUs (AMD EPYC, Intel Xeon).", "r²SCAN+rVV10 elastic constants in VASP, 6 runs (98 to 101 atoms): 629 to 1,714 s each on 16 vCPUs (AMD EPYC, Intel Xeon).", "HSE06 levels in VASP, 4 runs (98 to 101 atoms): 165 to 301 s each on 16 vCPUs (AMD EPYC, Intel Xeon).", "r²SCAN optical spectrum in VASP, 4 runs (98 to 101 atoms): 589 to 1,275 s each on 16 vCPUs (AMD EPYC)."]}